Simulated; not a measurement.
{"formula": "Ag2SO4", "space_group": "Fddd", "property": "relaxed structure and ground state", "method": {"name": "LDA", "program": "dft", "in_general": "The crystal is relaxed with density functional theory in a plane-wave PAW code, using LDA, the local density approximation, with spin. DFT starts from a learned potential's guess (PET-MAD or PET-OMat) where that lies near the starting structure, and from the starting structure too where the guess goes far. A few collinear magnetic orders are tried wherever a moment survives, and the relaxation keeps the starting symmetry unless such an order lowers it. All this is at 0 K, for perfectly ordered crystals, without zero-point energy, spin–orbit coupling, a Hubbard U or long-range dispersion forces.", "caveats": ["Its PAW files were made for PBE, and in tests two programs' LDA formation energies typically differed by 0.01 eV per atom, and by 0.02 in oxides."]}, "structure": {"origin_choice": 2, "cell": {"a": 5.325, "b": 11.132, "c": 12.101}, "sites": [["Ag", "16f", 0.125, 0.4222, 0.125], ["S", "8a", 0.125, 0.125, 0.125], ["O", "32h", 0.0329, 0.2966, 0.4462]], "relaxed_in": "LDA", "starting_structure": "a measured one from the Crystallography Open Database", "before_relaxation": {"space_group": "Fddd", "origin_choice": 2, "cell": {"a": 5.796, "b": 10.224, "c": 12.667}, "sites": [["Ag", "16f", 0.125, 0.4437, 0.125], ["S", "8a", 0.125, 0.125, 0.125], ["O", "32h", 0.0192, 0.2888, 0.4429]]}}, "values": {"volume_Å3_per_atom": 12.81, "density_g_per_cm3": 5.77, "formation_energy_eV_per_atom": -1.057, "band_gap_eV": 1.05, "least_direct_gap_eV": 1.36, "magnetic_order": "none"}, "measured": ["Measured at an unlisted temperature: a = 5.796 Å, b = 10.224 Å and c = 12.667 Å (Brese et al., Journal of Solid State Chemistry, 1990; COD 1509700). The relaxed volume is 4.4% smaller. In the measured cell, the relaxed fractional coordinates put every atom within 0.22 Å of its measured place."], "notes_on_the_results": {"notes": ["Relaxed Ag₂SO₄: space group Fddd, 14 atoms in the primitive cell, 12.81 Å³ per atom, 5.77 g/cm³", "Neighbours: Ag has 6 O (2 at 2.25, 2 at 2.45 and 2 at 2.72 Å) and 2 Ag at 2.86 Å. S has 4 O at 1.49 Å. O has 1 S at 1.49 Å and 3 Ag (1 at 2.25, 1 at 2.45 and 1 at 2.72 Å).", "Formation energy: −1.057 eV per atom, from fcc Ag (space group Fm-3m), orthorhombic S₈ (space group Fddd) and O₂ molecules.", "Magnetism: no moments. No lower state came from starting with parallel or opposed spins.", "Band gap (LDA): 1.05 eV, indirect, from a point near k = (0, 0, 0.85) to Γ. The least direct gap is 1.36 eV, at Γ. Here k is in the reciprocal axes of the conventional cell."]}, "run_times": {"this_calculation": ["LDA single point, 4 runs (14 atoms): from 6 s (32 k-points, light settings) to 16 s (256 k-points) on 4 vCPUs (Intel Xeon), summing to 42 s.", "LDA relaxation, 2 runs (14 atoms): 9 s (48 k-points, 2 steps) and 31 s (4×4×4 k-mesh, 8 steps) on 4 vCPUs (Intel Xeon).", "LDA single point with band energies, 3 runs (14 atoms, 48 k-points): from 11 s (bands at 25 k-points) to 23 s (bands at 95 k-points) on 4 vCPUs (Intel Xeon), summing to 47 s.", "Together these used 8.6 vCPU-minutes."]}}